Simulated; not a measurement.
{"formula": "TaMn4Ir", "space_group": "F-43m", "property": "Bader charges", "method": {"name": "r²SCAN, with Bader's analysis of the density", "program": "our DFT code", "known_error": "In our tests on over 100 crystals, our DFT code's and VASP's mean charges of an element differed by 0.01 e in the median, and by about 0.3 e at most, in perchlorates, where our DFT code's match a calculation with all the electrons."}, "notes": ["A Bader charge is not an oxidation state: in a salt it's usually smaller, and in an alloy it also counts how the atoms share the space.", "Our own script averages the atoms' charges, and gives any maximum of the density on a bond between two like atoms of a non-metal or metalloid to those atoms.", "Electrons between the atoms, as in an electride, count as an atom's unless the density has a maximum there.", "The values leave out spin–orbit coupling.", "The remaining notes are on the crystal's structure and ground state.", "r²SCAN can give a metal moments that are too large, or that the real one lacks, and can choose the wrong order."], "caution": "The crystal's structure or ground state is in some doubt; see the notes after the results.", "values": {"mean_charges_e": {"Ta": 1.13, "Mn": 0.08, "Ir": -1.43}, "mean_basin_volumes_Å3": {"Ta": 14.5, "Mn": 11.5, "Ir": 21.0}}, "structure": {"cell": {"a": 6.879}, "sites": [["Ta", "4a", 0, 0, 0], ["Mn", "16e", 0.6234, 0.6234, 0.6234], ["Ir", "4c", 0.25, 0.25, 0.25]], "relaxed_in": "r²SCAN", "starting_structure": "a calculated one from the Alexandria database"}, "ground_state": {"method": "r²SCAN", "program": "our DFT code", "energy_above_hull_meV_per_atom": 174, "magnetic_order": "antiferromagnetic"}, "notes_on_the_results": {"notes": ["The remaining notes are on the crystal's structure and ground state.", "In its magnetic order, a distortion strains the crystal by up to 1.1% and shifts atoms by up to 0.05 Å, which is averaged out in the structure that is given."]}, "run_times": {"this_property": ["Our DFT code, r²SCAN single point with Bader charges (12 atoms, 490 k-points, spin-polarised): 34 s on 16 vCPUs (AMD EPYC)."]}}